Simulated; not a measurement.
{"formula": "VRh", "space_group": "Cmmm", "property": "relaxed structure and formation energy", "method": {"name": "r²SCAN", "program": "dft", "known_error": "On magnetic metals in our tests, it missed measured formation enthalpies by 0.08 eV per atom and volumes by 2% on average."}, "notes": ["A learned potential took the relaxation's first steps, and DFT finished it. No distortion of lower symmetry was looked for, except any that an order of spins or orbitals brings, so the crystal may be unstable against one.", "The hull is built from a list of measured and predicted phases of these elements, in the same method. Most of those were relaxed by a learned potential and then loosely by DFT, which in a few left the potential's cell as it was.", "In our tests the cohesive energies of 22 transition metals missed by 0.4 eV per atom on average, and a compound carries its elements' errors in proportion.", "The states at the Fermi level are averaged over about 0.1 eV.", "The formation energy is relative to bcc V and fcc Rh.", "The relaxed crystal is itself among the listed phases, one from the Materials Project."], "caution": "Some of these results are doubtful; see the notes after them.", "structure": {"cell": {"a": 5.744, "b": 6.7, "c": 2.793}, "sites": [["V", "4g", 0.2054, 0, 0], ["Rh", "4j", 0, 0.2836, 0.5]], "relaxed_in": "r²SCAN", "before_relaxation": {"source": "a calculated one from the Materials Project", "space_group": "Cmmm", "cell": {"a": 5.747, "b": 6.699, "c": 2.792}, "sites": [["V", "4g", 0.2037, 0, 0], ["Rh", "4j", 0, 0.2841, 0.5]]}}, "values": {"formation_energy_eV_per_atom": -0.442, "energy_above_hull_meV_per_atom": 0, "cohesive_energy_eV_per_atom": 5.5, "band_gap_eV": 0.0, "states_at_fermi_level_per_eV_per_atom": 0.46, "unenhanced_sommerfeld_coefficient_mJ_per_K2_per_mol_of_atoms": 1.08, "density_g_per_cm3": 9.51, "volume_Å3_per_atom": 13.43, "magnetic_order": "antiferromagnetic", "kind_of_order_is_decided_in_this_method": false, "net_moment_μB_per_formula_unit": 0.0, "dimensions_of_bonding": 3, "is_polar": false, "nearest_neighbours_Å": {"V–V": 2.36, "V–Rh": 2.63}, "neighbours": {"V": "3 V (1 at 2.36 and 2 at 2.79 Å) and 8 Rh (4 at 2.63 and 4 at 2.64 Å)", "Rh": "8 V (4 at 2.63 and 4 at 2.64 Å) and 5 Rh (2 at 2.79, 1 at 2.90 and 2 at 2.91 Å)"}, "lowest_mixture_of_other_formulas": [{"formula": "VRh2", "space_group": "Pnma", "share_of_atoms": 0.6, "formation_energy_eV_per_atom": -0.422, "structure_is_by_analogy": true}, {"formula": "V3Rh", "space_group": "Pm-3n", "share_of_atoms": 0.4, "formation_energy_eV_per_atom": -0.365, "structure_is_from": "the Materials Project"}], "energy_above_that_mixture_meV_per_atom": -43}, "measured": ["Measured on VRh (P4/mmm): volume 13.58 Å³/atom (diffraction)."], "notes_on_the_results": {"notes": ["Another structure of this formula, one built by analogy with a form of VIr, in space group Cmcm, lies 6 meV per atom above the crystal.", "The magnetic order is undecided, since the lowest states are too close to rank with confidence. DFT often gives a metal weak moments that the real one lacks, so this one's may not be real."]}, "run_times": {"relaxation_and_ground_state": ["r²SCAN single point, 13 runs: from 4 s (4 atoms, 864 k-points, light settings) to 2.7 min (4 atoms, 784 k-points, spin-polarised, light settings) on 4 vCPUs (Intel Xeon), summing to 12 min.", "r²SCAN single point, 6 runs (spin-polarised, light settings): from 17 s (8 atoms, 420 k-points) to 2.1 min (8 atoms, 432 k-points) on 16 vCPUs, summing to 5.3 min.", "r²SCAN relaxation (4 atoms, 686 k-points, 7 steps): 79 s on 4 vCPUs (Intel Xeon).", "r²SCAN relaxation, 3 runs (4 atoms): from 84 s (4,000 k-points, 5 steps) to 3.1 min (4,000 k-points, spin-polarised, 4 steps) on 16 vCPUs, summing to 6.2 min.", "r²SCAN single point, with its SCF unconverged (8 atoms, 432 k-points, spin-polarised, light settings): 3.6 min on 4 vCPUs (Intel Xeon).", "r²SCAN single point with band energies (4 atoms, 4,000 k-points, bands at 611 k-points, spin-polarised): 2.3 min on 16 vCPUs (AMD EPYC).", "Together these used 4.8 vCPU-hours."]}}